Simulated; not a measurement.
{"formula": "Se", "space_group": "P3_221", "property": "the electronic and static permittivities, Born charges and optical vibrations at Γ", "method": {"name": "the dielectric response, starting from the crystal as relaxed in LDA", "program": "our DFT code", "as_run": ["Our DFT code calculated the response to a field and the vibrations at Γ by perturbation theory in LDA, for the relaxed crystal. The k-mesh may be coarse for the vibrations. It wasn't refined further, since a small error in their forces would change the static permittivity by under 4%."], "in_general": "Perturbation theory gives the electronic permittivity and, except in most magnets, the Born charges. Where it can't take the ground state's functional, another stands in. Harmonic vibrations give the ions' part. Against measurements, r²SCAN's electronic permittivity was typically 5% off (HSE06's 2%), at worst 31% high or 66% low, and the top frequency 3%. Across 120 crystals, r²SCAN's static permittivity was typically 4% off below 20, and 21% above. Our DFT code gives the electrons' response and force constants. A repeat uses VASP. Our own scripts take slopes where runs give only forces or Berry phases, impose symmetry and sum rules, find the modes, and apply Gonze and Lee's formulas.", "caveats": ["In our tests r²SCAN's ε∞ was 7% above measurement in GaAs, but 29% in Cu₂O, whose band edge has d states."]}, "notes": ["Our DFT code calculated the response to a field and the vibrations at Γ by perturbation theory in LDA, for the relaxed crystal. The k-mesh may be coarse for the vibrations. It wasn't refined further, since a small error in their forces would change the static permittivity by under 4%."], "caution": "Some of these results are doubtful; see the notes after them.", "values": {"electronic_permittivity": null, "static_permittivity": null, "refractive_index": null, "birefringence": null, "lowest_optical_vibration_at_Γ_in_cm⁻¹": null, "highest_vibration_at_Γ_without_the_longitudinal_shift_in_cm⁻¹": null, "highest_vibration_at_Γ_with_the_longitudinal_shift_in_cm⁻¹": null}, "structure": {"cell": {"a": 3.945, "c": 5.121}, "sites": [["Se", "3a", 0.2555, 0, "2/3"]], "relaxed_in": "LDA", "starting_structure": "a measured one from the Crystallography Open Database"}, "notes_on_the_results": {"notes": ["This tool's values are printed only as calculated, and are too unsure to count as results. In LDA the least direct gap is only 0.27 eV, which is under the limit that we set for relying on the response to a field.", "Electronic permittivity ε∞, with the ions held: 26.35 in the plane of a and b and 39.64 along c, with a mean of 30.78. Well below the gap and above the vibrations, the mean gives a refractive index of 5.548, and the birefringence is 1.162, with the higher index for a field along c. In LDA, whose gaps are usually too narrow, the least direct gap is only 0.27 eV, so the index and the figures that follow from it may be too large. In our tests r²SCAN's ε∞ was 7% above measurement in GaAs, but 29% in Cu₂O, whose band edge has d states.", "Born charges in e, as means over directions: Se 0.00 (principal values −2.96, +1.00 and +1.96).", "Static permittivity, with the ions free and the cell held: 33.1 in the plane of a and b and 45.5 along c, with a mean of 37.2. Of the 6.45 that the ions add to the mean, 4.36 comes from the vibration at 138 cm⁻¹ (kinetic energy 100% Se) and 1.95 from that at 135 cm⁻¹ (100% Se). The polar vibrations' mean frequency, weighted by what each adds and taken over inverse squares, is 138 cm⁻¹.", "Optical vibrations at Γ, without the longitudinal shift, in cm⁻¹: 135*, 138* (×2), 176, 198* (×2). Those marked * are infrared-active. With the field that a long polar wave brings, the highest frequency in any direction is 199 cm⁻¹."], "on_the_method": {"caveats": ["This tool's values are printed only as calculated, and are too unsure to count as results.", "In LDA, whose gaps are usually too narrow, the least direct gap is only 0.27 eV, so the index and the figures that follow from it may be too large."]}}, "run_times": {"this_calculation": ["Our DFT code, LDA DFPT Γ-point phonons, permittivity and Born charges with their ground state (3 atoms, 800 k-points, 3,168-point non-uniform k-mesh for the field's response in a reduced basis): 9.8 min on 4 vCPUs (Intel Xeon)."]}}